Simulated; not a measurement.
{"formula": "Ba3Au4In4", "space_group": "Immm", "property": "surface energy and work function", "of": {"face": "(0 0 1)", "termination": "Au, with 2 In at 0.71 Å beneath it as cut"}, "method": {"name": "r²SCAN on a slab", "program": "dft", "known_error": "In our r²SCAN tests, work functions were 0.2 eV too low on average and up to 0.7 (37 faces of 16 crystals), and five elements' mean surface energies within 21% of measurement; compounds' are untested."}, "notes": ["The surface stress is rough: in our test on one face of a metal, it went from 0.8 to 1.9 N/m with the mesh and the thickness.", "The cut breaks 10.6 Au–In (2.99 Å), 10.6 Ba–Au (3.47 Å), 10.6 Ba–In (3.63 Å) and 10.6 In–In (3.45 Å) bonds per nm², for the two new faces together.", "The slab is bare and stoichiometric. A learned potential (PET-OMat) chose its cut and starting positions, from which r²SCAN relaxed it. A reconstruction may have been missed, and no other thickness was tried.", "The values leave out spin–orbit coupling."], "values": {"surface_energy_J_per_m2": 0.67, "work_function_eV": 3.87, "tensile_surface_stress_averaged_over_directions_N_per_m": -0.5, "outer_atoms_move_out_from_slab_middle_A": {"Au": -0.54}}, "structure": {"cell": {"a": 4.656, "b": 8.087, "c": 16.004}, "sites": [["Ba", "2a", 0, 0, 0], ["Ba", "4j", 0.5, 0, 0.3812], ["Au", "4h", 0, 0.2025, 0.5], ["Au", "4i", 0, 0, 0.2206], ["In", "8l", 0, 0.3076, 0.324]], "relaxed_in": "r²SCAN", "starting_structure": "a calculated one from the Alexandria database", "slab": {"atoms": 22, "thickness_A": 16.0, "surface_cell": {"a": 4.66, "b": 8.09, "gamma": 90.0}}}, "ground_state": {"method": "r²SCAN", "program": "dft", "energy_above_hull_meV_per_atom": 13, "magnetic_order": "none"}, "run_times": {"this_property": ["The learned potential PET-OMat, first guess at the structure, which DFT may not use (11 atoms): 10 s on 4 vCPUs (AMD EPYC).", "The learned potential PET-OMat, screening and relaxations of candidate slabs, 4 runs (at most 112 atoms): from 42 s (1 face) to 4.7 min (13 faces) on 16 vCPUs (AMD EPYC), summing to 7.0 min.", "r²SCAN relaxation in a fixed cell, 3 runs (cell with vacuum): from 19 s (22 atoms, 40 k-points, 4 steps) to 60 s (22 atoms, 32 k-points, 5 steps) on 16 vCPUs, summing to 2.1 min.", "r²SCAN single point, 6 runs: from 11 s (11 atoms, 784 k-points) to 1.9 min (55 atoms, 28 k-points, cell with vacuum) on 16 vCPUs, summing to 6.0 min.", "Together these used 4.1 vCPU-hours.", "These runs were for 3 cuts of its faces together."]}}